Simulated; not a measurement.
{"material": "Fd-3m TiW(100) [bcc (100)] on Fm-3m Pt(100)", "family": "joints between two conductors", "design": {"substrate": "Pt", "film": "TiW", "fit": 1}, "method": "One abrupt interface between two stoichiometric slabs in vacuum, at 0 K, with the film strained to the substrate. Indices are on the axes of each space group's standard setting. Each crystal was relaxed beforehand in r²SCAN+rVV10 in VASP. The learned potential PET-MAD ranked its faces and endings, and with D3 chose the arrangement, and but for magnetic metals and some other magnets set the film's thinning and inner displacements and each slab's far face, which DFT holds as they are. r²SCAN+rVV10 in our DFT code (PAW, 480 eV, dipole correction) relaxed up to 6 Å on each side of the interface, and the same atoms of each slab alone, for up to three pairs of endings. The values are those of the pair with the highest work of separation less the cost of its two cuts, which is the potential's less what the bare slabs gain in DFT.", "check_against_measurements": {"summary": "The works were compared with published values for 30 pairs. The 6 pairs of solid elements, whose values rest on estimated surface energies, were 0.27 J/m² off (root mean square), but the 24 of a metal on a carbide, nitride or boride, mostly measured as liquid drops and then raised by 28% (the median by which the solid metals' calculated surface energies exceed their liquids' measured surface tensions), were 1.3 J/m² too high on average, and their differences hardly beat predicting none (1.15 against 1.26 J/m²). The work functions of 41 faces, nearly all of elements, were 0.31 eV off, and 0.11 eV too low on average. Works between other compounds, and the distance, are unchecked. About a fifth of the library was added after this comparison: most of its magnets, ordered alloys and semimetals, every crystal of over 24 atoms, and those with Pr, Nd or a noble gas.", "properties": {"work of separation": {"bar": "missed, with an error in a change of 1.18 J/m², against a bar of 0.45 and 1.44 for predicting no change", "least_change_taken_as_resolved": "1.45 J/m²"}, "contact potential": {"bar": "missed, with an error in a change of 0.41 eV, against a bar of 0.30 and 0.82 for predicting no change", "least_change_taken_as_resolved": "0.45 eV"}}}, "warnings": ["TiW is a small ordered cell, which stands for a crystal whose mixed atoms are usually disordered.", "Nothing tests how far the two crystals would react in time, or whether this interface could be grown. Other faces, endings or oxygen contents can give very different values."], "substrate": {"formula": "Pt", "space_group": "Fm-3m", "lattice_lengths_A": [3.935, 3.935, 3.935], "face": "(100)", "cells_in_the_ending": 1, "outer_planes_before_relaxing": "Pt, Pt at 2.0 Å", "bare_work_function_eV": 5.83}, "film": {"formula": "TiW", "space_group": "Fd-3m", "lattice_lengths_A": [6.341, 6.341, 6.341], "face": "(100)", "cells_in_the_ending": 1, "outer_planes_before_relaxing": "TiW, TiW at 1.6 Å", "on_the_relaxed_bare_face": "each element's outermost atom lies at a depth of 0.0 Å for Ti and 0.2 Å for W", "note": "The lattice lengths are the unstrained crystal's, and the bare levels the strained film's.", "bare_work_function_eV": 3.97}, "fit": "2 cells of TiW(100) on 5 of Pt(100), with [010] along [01-3], in 38.7 Å² and 62 atoms; the film is strained by −1.9% and −1.9% in the plane and +2.5% along its normal", "values": {"work_of_separation_J_per_m2": 5.78, "shortest_distance_across_A": 2.36, "contact_potential_eV": -1.85}, "standard_errors": {}, "definitions": {"work_of_separation_J_per_m2": "The energy to part the interface into two relaxed slabs, with the film still strained.", "shortest_distance_across_A": "The shortest distance between an atom of the substrate and one of the film.", "contact_potential_eV": "The film's work function less the substrate's, on the bare faces that join."}, "search": ["the learned potential PET-MAD, with D3's dispersion, relaxed 32 placings, and has a work of separation of 5.92 J/m² for this one", "TiW ends, before relaxing and in one cell of its face, in TiW, TiW at 1.6 Å", "TiW's indices are on its ordered cell's axes, and its (100) is the (100) face of its parent bcc"], "other_endings": [], "bonding": "shortest distance across 2.36 Å (Ti–Pt, the film's atom first); contacts within 1.17 times their covalent radii and 0.7 Å of both atoms' shortest: Ti–Pt 15.5 per nm² at 2.36–2.71 Å, W–Pt 18.1 per nm² at 2.52–3.14 Å", "structure": {"cell_A": [[2.783, 5.566, 0.0], [-5.566, 2.783, 0.0], [0.0, 0.0, 38.4]], "symbols": "Pt Pt Pt Pt Pt Pt Pt Pt Pt Pt Pt Pt Pt Pt Pt Pt Pt Pt Pt Pt Pt Pt Pt Pt Pt Pt Pt Pt Pt Pt Ti W Ti W Ti W Ti W Ti W Ti W Ti W Ti W Ti W Ti W Ti W Ti W Ti W Ti W Ti W Ti W", "substrate_atoms": 30, "positions_from_the_learned_potential_A": [[-1.39, 4.18, 7.57], [-2.78, 2.78, 9.49], [-1.39, 4.17, 11.45], [-2.79, 2.78, 13.41], [-1.33, 4.2, 15.38], [-2.69, 2.88, 17.4], [-1.39, 6.96, 7.57], [-2.78, 5.57, 9.49], [-1.39, 6.96, 11.45], [-2.78, 5.56, 13.41], [-1.35, 6.92, 15.39], [-2.84, 5.63, 17.33], [-4.17, 4.18, 7.57], [2.78, 5.57, 9.49], [-4.18, 4.17, 11.45], [-0.0, 0.01, 13.41], [-4.17, 4.17, 15.37], [-2.72, 8.28, 17.34], [1.39, 4.18, 7.57], [-0.0, 2.78, 9.49], [1.39, 4.17, 11.45], [0.01, 2.79, 13.41], [1.36, 4.21, 15.38], [-0.06, 2.7, 17.39], [-1.39, 1.39, 7.57], [-0.0, 5.57, 9.49], [-1.39, 1.39, 11.45], [0.0, 5.57, 13.39], [-1.44, 1.37, 15.39], [-0.01, 5.59, 17.93], [-4.19, 4.21, 30.83], [-2.78, 6.99, 30.56], [-2.09, 4.9, 29.18], [0.69, 3.51, 29.17], [-2.79, 6.99, 27.58], [-4.18, 4.21, 27.54], [0.69, 3.51, 25.93], [-2.09, 4.9, 25.93], [-4.18, 4.21, 24.32], [-2.79, 6.99, 24.32], [-2.06, 4.88, 22.69], [0.7, 3.54, 22.71], [-2.79, 6.99, 21.16], [-4.18, 4.21, 21.12], [1.01, 3.56, 19.33], [-2.1, 4.7, 19.54], [-0.01, 5.6, 30.83], [-1.39, 2.82, 30.56], [-0.7, 0.73, 29.18], [-3.48, 2.12, 29.17], [-1.4, 2.82, 27.58], [-0.01, 5.6, 27.54], [-3.49, 2.12, 25.93], [-0.7, 0.73, 25.93], [-0.01, 5.6, 24.33], [-1.4, 2.82, 24.32], [-0.73, 0.75, 22.69], [-3.5, 2.09, 22.71], [-1.4, 2.81, 21.14], [-0.01, 5.6, 21.02], [-3.8, 2.07, 19.34], [-0.69, 0.94, 19.52]], "relaxed_positions_A": [[-1.39, 4.18, 7.57], [-2.78, 2.78, 9.49], [-1.39, 4.17, 11.45], [-2.78, 2.79, 13.4], [-1.35, 4.2, 15.35], [-2.7, 2.9, 17.38], [-1.39, 6.96, 7.57], [-2.78, 5.57, 9.49], [-1.39, 6.96, 11.45], [-2.79, 5.57, 13.41], [-1.34, 6.93, 15.37], [-2.82, 5.63, 17.29], [-4.17, 4.18, 7.57], [2.78, 5.57, 9.49], [-4.18, 4.17, 11.45], [0.0, -0.0, 13.41], [-4.18, 4.18, 15.35], [-2.75, 8.3, 17.29], [1.39, 4.18, 7.57], [-0.0, 2.78, 9.49], [1.39, 4.17, 11.45], [-0.0, 2.78, 13.4], [1.34, 4.21, 15.37], [-0.09, 2.69, 17.37], [-1.39, 1.39, 7.57], [-0.0, 5.57, 9.49], [-1.39, 1.39, 11.45], [-0.0, 5.57, 13.36], [-1.44, 1.37, 15.35], [-0.01, 5.58, 17.88], [-4.18, 4.2, 30.84], [-2.78, 6.98, 30.58], [-2.09, 4.89, 29.2], [0.69, 3.5, 29.18], [-2.79, 6.98, 27.59], [-4.18, 4.2, 27.55], [0.69, 3.5, 25.95], [-2.09, 4.89, 25.95], [-4.18, 4.2, 24.32], [-2.79, 6.98, 24.32], [-2.07, 4.87, 22.67], [0.68, 3.52, 22.71], [-2.79, 6.98, 21.17], [-4.18, 4.2, 21.13], [1.04, 3.56, 19.26], [-2.13, 4.76, 19.55], [-0.01, 5.59, 30.84], [-1.39, 2.81, 30.58], [-0.7, 0.72, 29.2], [-3.48, 2.11, 29.18], [-1.39, 2.81, 27.59], [-0.0, 5.59, 27.55], [-3.48, 2.11, 25.95], [-0.7, 0.72, 25.95], [-0.0, 5.59, 24.33], [-1.4, 2.81, 24.32], [-0.72, 0.74, 22.67], [-3.47, 2.09, 22.71], [-1.39, 2.8, 21.05], [-0.0, 5.59, 21.03], [-3.82, 2.05, 19.27], [-0.66, 0.85, 19.55]], "largest_force_eV_per_A": 0.021}, "run_times": ["structure search with the learned potential PET-MAD and D3 (62 atoms): 132 s on 16 vCPUs (AMD EPYC).", "r²SCAN+rVV10 relaxation of a slab in our DFT code, 3 runs (30 to 62 atoms): 38 to 191 s each on 16 vCPUs (AMD EPYC, Intel Xeon).", "r²SCAN+rVV10 single point of a slab in our DFT code, 3 runs (30 to 62 atoms): 32 to 136 s each on 16 vCPUs (AMD EPYC)."]}